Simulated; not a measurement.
{"formula": "CuBSeS", "space_group": "Cc", "property": "point defect", "of": {"defect": "Be on B's site"}, "method": {"name": "r²SCAN supercell at one k-point, searched from several starting structures in PBEsol, corrected for its size, and set against HSE06's band edges", "program": "VASP 6.6.1, with our DFT code for the band edges and the permittivity, and pydefect 0.10.1 for the correction", "known_error": "Twenty-four acceptors' levels were 0.26 eV from measured ones on average, and mostly too deep; formation energies were 0.5 eV off for Schottky and Frenkel pairs, nearly all in halides, and a like calculation of neutral oxygen vacancies was 0.8 eV off."}, "notes": ["Charges from +1 to −1 were calculated, in a supercell of 64 atoms whose images lie 10.3 Å apart. There, at one mean-value k-point, away from Γ, VASP relaxed eight defect structures with PBEsol, and then, with r²SCAN, the best at each charge that the defect held. A relaxation stops, often at its first step in the second functional, once it is predicted to gain under 4 meV more in the first or 8 meV in the second, and that gain is counted. One that runs out of steps may have up to 50 meV left. The size correction (after Kumagai and Oba) uses a static permittivity of 9.3 to 9.8 by axis.", "Only the nearest neighbours are listed, so longer bonds may be left out.", "The remaining notes are on the crystal's structure and ground state.", "r²SCAN puts Cu's and Ag's filled d levels too high, so such a compound's gap is typically 0.6 to 1.1 eV too narrow, and can close."], "caution": "Some of these results are doubtful; see the notes after them.", "values": {"host_band_gap_eV": 2.37, "stable_charges": [0, -1], "transition_levels": [{"charges": "0/-1", "above_valence_band_eV": 0.07, "below_conduction_band_eV": 2.31, "kind": "shallow acceptor"}], "formation_energy_with_fermi_level_at_valence_band_top_eV": {"0": 0.69, "-1": 0.75}, "formation_energy_with_fermi_level_in_mid_gap_eV": -0.43, "growth_for_these_energies": {"favours_the_defect": "most", "chemical_potentials_from_elements_at_0_K_eV": {"Be": -1.78, "B": -0.3}, "in_equilibrium_with": ["the phases into which the crystal would decompose, in its place", "solid BS from our own calculations", "solid BeS from the Materials Project"]}}, "structure": {"cell": {"a": 7.272, "b": 7.272, "c": 5.846, "beta": 127.08}, "sites": [["Cu", "4a", 0, 0.137, 0], ["B", "4a", 0.0228, 0.385, 0.5011], ["Se", "4a", 0.165, 0.1479, 0.7502], ["S", "4a", 0.1161, 0.4019, 0.2516]], "relaxed_in": "r²SCAN", "starting_structure": "a calculated one from the Open Quantum Materials Database"}, "ground_state": {"method": "r²SCAN", "program": "our DFT code", "energy_above_hull_meV_per_atom": 35, "magnetic_order": "none"}, "notes_on_the_results": {"notes": ["Aligned by the mean electrostatic potential, HSE06's valence-band top lies 0.62 eV below r²SCAN's, and its conduction-band bottom 0.09 eV above r²SCAN's, whose gap is 1.66 eV with the supercell's settings. Unless it is said below, a deep level stays put while those edges move, so its depth changes by that edge's shift.", "The level (0/−1) is shallow: no deeper state of its hole was found by a search that began in PBEsol, and a hydrogen-like model with a calculated band mass of 0.44 free-electron masses binds it by roughly 0.066 eV.", "At a charge of −1, it has 2 S at 2.06 Å and 2 Se at 2.18 Å, where B had 2 S at 1.95 Å and 2 Se at 2.09 Å.", "These energies put the crystal 35 meV per atom above its competing phases of other formulas, so it is taken as level with them, which narrows the chemical potentials' range or fixes them.", "With the Fermi level less than 1.62 eV below the conduction-band bottom its energy is below zero, so it would form until it had pushed the Fermi level back."]}, "run_times": {"this_property": ["Our DFT code, r²SCAN single point (8 atoms, 75 k-points): 12 s on 4 vCPUs (AMD EPYC).", "Our DFT code, HSE06 single point with band energies (8 atoms, 75 k-points, bands at 2 k-points): 49 s on 16 vCPUs (AMD EPYC).", "Our DFT code, r²SCAN single point with band energies (8 atoms, 150 k-points, bands at 4 k-points): 15 s on 4 vCPUs (AMD EPYC).", "Our DFT code, r²SCAN DFPT Γ-point phonons, permittivity and Born charges with their ground state (8 atoms, 120 k-points, further k-points of its own for the field's response): 44 s on 16 vCPUs (AMD EPYC).", "pydefect, finite-size charge corrections, 7 runs: 2 s each on 4 vCPUs, summing to 14 s.", "Its runs, timed or not, include those on the perfect crystal, and any on an element, but not those behind its hull of competing phases."]}}